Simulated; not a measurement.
{"material": "amorphous Zn₀.₆Al₀.₄O₀.₇₃N₀.₃₁ on 4H-SiC", "family": "amorphous insulators on GaN and silicon carbide", "design": {"channel": "4H-SiC", "host": "Zn", "guest": "Al", "share": 0.4, "nitrogen": 0.3}, "what": "one cell of amorphous Zn₀.₆Al₀.₄O₀.₇₃N₀.₃₁", "formula": "Al28Zn42N22O51", "method": "Quenched from the melt with the learned potential PET-MAD, which also gave the vibrations, and relaxed with its cell in r²SCAN (our DFT code). The gap with vibrations is from one snapshot, so its difference from the gap at rest is noisy. A gap is at Γ. It passes over one filled level for every 20 anions, and up to as many empty ones that are spread over fewer than ten atoms. The optical permittivity is from r²SCAN in VASP.", "check_against_measurements": {"summary": "Barriers for holes were compared with 18 photoemission values from three groups, mostly of simple oxides on GaN. A change of insulator within one group's values was 0.63 eV off, against 1.03 eV for predicting no change, but among the metal oxides alone it was hardly better than predicting no change. Barriers for electrons failed the same check (1.6 eV off, no better than no change), and oxynitrides, the interface's own dipole and the other properties are unchecked.", "properties": {"barrier for holes": {"bar": "missed, with an error in a change of 0.63 eV, where 0.5 was allowed and predicting no change gives 1.03", "least_change_taken_as_resolved": "0.65 eV"}}, "failed": {"barrier for electrons": "an error in a change of 1.63 eV, against a bar of 0.50 and 1.60 for predicting no change"}}, "known_limit": "Against 12 measured cases on GaN and SiC, ten of this method's conduction edges were within about 0.8 eV, as often high as low. MgO's was about 3 eV too low, and that of an oxide of Al and Ti 1.5 eV too high. So a change in the barrier for electrons between insulators was no better than predicting none.", "caveats": ["By our own rule, a cell is partly crystallised if its cations' strongest Bragg peak is over half a perfect crystal's. Glassy ones have 0.15 to 0.4 of it, and some lie between.", "The hybrid's gaps of these glasses can miss those of real films by about 2 eV either way. Silica's is 9.9 eV against a measured 8.9 (Afanas'ev and Stesmans, 2000), and MgO's barriers on GaN are 2.3 eV for holes and 0.1 for electrons, against a measured 1.2 and 2.8 (Supardan and colleagues, 2019)."], "quench_ps": 15.0, "partly_crystallised": false, "density_g_cm3": 4.053, "optical_permittivity_zz": 3.612, "gap_ev": {"r2scan": 1.831, "hse06": 2.843, "dielectric_dependent_pbe0": 3.798, "dielectric_dependent_pbe0_with_vibrations": 3.639}, "cations": {"Al": {"anions_around": 4.0, "median_bond_angstrom": 1.807}, "Zn": {"anions_around": 3.333, "median_bond_angstrom": 1.956}}, "largest_force_left_ev_angstrom": 0.055, "structure_from_learned_potential": {"lattice_angstrom": [[12.365, 0.0, 0.0], [0.0, 12.365, 0.0], [0.0, 0.0, 12.365]], "sites_fractional": [["O", 0.425, 0.4568, 0.1265], ["N", 0.6895, 0.5774, 0.6193], ["O", 0.2661, 0.5076, 0.3256], ["Zn", 0.8622, 0.5394, 0.2412], ["O", 0.4016, 0.7663, 0.8254], ["N", 0.4459, 0.531, 0.6432], ["Zn", 0.572, 0.2, 0.4492], ["Zn", 0.5662, 0.0406, 0.6732], ["O", 0.1256, 0.5026, 0.5762], ["O", 0.0314, 0.9381, 0.2941], ["Zn", 0.1131, 0.8405, 0.5036], ["O", 0.0395, 0.779, 0.615], ["Zn", 0.1121, 0.1218, 0.6048], ["Al", 0.3118, 0.4826, 0.0425], ["Al", 0.1553, 0.8651, 0.2752], ["O", 0.2571, 0.3583, 0.0108], ["O", 0.8089, 0.2147, 0.5838], ["Al", 0.1644, 0.0969, 0.954], ["O", 0.1007, 0.9775, 0.9786], ["Zn", 0.6648, 0.7252, 0.8273], ["Zn", 0.0004, 0.4753, 0.4577], ["Zn", 0.7689, 0.0905, 0.778], ["Zn", 0.1145, 0.3653, 0.6485], ["O", 0.2199, 0.9126, 0.7725], ["Zn", 0.2429, 0.5309, 0.8161], ["Zn", 0.2548, 0.6603, 0.36], ["Al", 0.6714, 0.845, 0.2134], ["N", 0.8841, 0.0954, 0.8784], ["Al", 0.3942, 0.47, 0.2707], ["N", 0.0918, 0.2257, 0.9446], ["Zn", 0.2475, 0.0844, 0.2206], ["Al", 0.5291, 0.6665, 0.3471], ["O", 0.5981, 0.7269, 0.2432], ["O", 0.7352, 0.8161, 0.0867], ["Zn", 0.3508, 0.4112, 0.6457], ["N", 0.7859, 0.8329, 0.8278], ["Al", 0.655, 0.719, 0.5846], ["O", 0.3786, 0.7837, 0.6072], ["Zn", 0.2228, 0.4278, 0.4621], ["O", 0.4124, 0.9916, 0.01], ["Zn", 0.381, 0.8567, 0.9529], ["N", 0.599, 0.8043, 0.694], ["N", 0.7177, 0.0184, 0.6492], ["Zn", 0.818, 0.1211, 0.0191], ["Zn", 0.9137, 0.8675, 0.2247], ["N", 0.5065, 0.5227, 0.3471], ["O", 0.8824, 0.4119, 0.5464], ["O", 0.7453, 0.5101, 0.3442], ["O", 0.0946, 0.3453, 0.4348], ["Zn", 0.4964, 0.4614, 0.5008], ["N", 0.68, 0.3473, 0.9845], ["O", 0.8728, 0.6612, 0.9627], ["N", 0.4803, 0.2, 0.0604], ["Zn", 0.1284, 0.4772, 0.2167], ["O", 0.9979, 0.16, 0.3408], ["Al", 0.0063, 0.0344, 0.3982], ["Zn", 0.2815, 0.0062, 0.4584], ["O", 0.8886, 0.0094, 0.4744], ["N", 0.6089, 0.3503, 0.4527], ["Zn", 0.0034, 0.6795, 0.3442], ["Al", 0.353, 0.2499, 0.3759], ["Al", 0.6263, 0.4335, 0.3293], ["N", 0.346, 0.3334, 0.5037], ["Al", 0.3031, 0.0246, 0.754], ["Al", 0.157, 0.2765, 0.0671], ["Zn", 0.8239, 0.5179, 0.7027], ["Zn", 0.7446, 0.3267, 0.844], ["Zn", 0.3533, 0.651, 0.6819], ["O", 0.1812, 0.7576, 0.9541], ["N", 0.9208, 0.6376, 0.7224], ["N", 0.0928, 0.3213, 0.1908], ["Al", 0.1605, 0.7932, 0.8133], ["O", 0.439, 0.9782, 0.7343], ["Al", 0.7323, 0.8774, 0.6905], ["N", 0.3921, 0.7367, 0.0608], ["O", 0.018, 0.8184, 0.8514], ["O", 0.2405, 0.1432, 0.0804], ["Al", 0.5795, 0.5323, 0.7154], ["Al", 0.3699, 0.1245, 0.995], ["O", 0.3433, 0.5472, 0.9239], ["Al", 0.4863, 0.32, 0.1474], ["Al", 0.0992, 0.2558, 0.3273], ["N", 0.5854, 0.5985, 0.8574], ["N", 0.0352, 0.235, 0.6744], ["O", 0.8618, 0.3676, 0.7574], ["O", 0.7011, 0.1109, 0.4124], ["O", 0.9172, 0.6346, 0.4769], ["N", 0.8101, 0.2025, 0.1509], ["O", 0.618, 0.3552, 0.205], ["Zn", 0.0701, 0.6184, 0.6683], ["Zn", 0.7302, 0.908, 0.9551], ["O", 0.2198, 0.5705, 0.1134], ["Zn", 0.486, 0.9974, 0.3341], ["O", 0.1174, 0.0076, 0.4917], ["O", 0.4033, 0.3246, 0.2685], ["Al", 0.7368, 0.3357, 0.1193], ["Al", 0.4587, 0.8374, 0.7175], ["O", 0.6486, 0.1881, 0.8095], ["N", 0.139, 0.757, 0.3743], ["Zn", 0.9408, 0.2956, 0.1675], ["Zn", 0.7687, 0.1381, 0.2807], ["Zn", 0.9587, 0.9613, 0.8773], ["Zn", 0.3654, 0.1976, 0.5824], ["Al", 0.0856, 0.8452, 0.0242], ["N", 0.2879, 0.1243, 0.8671], ["O", 0.229, 0.1907, 0.3369], ["Al", 0.2486, 0.7071, 0.0727], ["Al", 0.9006, 0.7273, 0.8418], ["O", 0.2008, 0.6657, 0.7479], ["Zn", 0.5973, 0.2078, 0.9556], ["Al", 0.9063, 0.3005, 0.639], ["Zn", 0.2273, 0.2762, 0.86], ["Al", 0.7813, 0.0859, 0.5313], ["Zn", 0.7754, 0.5582, 0.4868], ["O", 0.4241, 0.9392, 0.4641], ["O", 0.5161, 0.1738, 0.6054], ["O", 0.8444, 0.4213, 0.1474], ["Zn", 0.7469, 0.3428, 0.5064], ["O", 0.3953, 0.7265, 0.3654], ["Al", 0.9103, 0.7198, 0.5948], ["O", 0.8911, 0.6958, 0.2132], ["Zn", 0.9889, 0.2067, 0.8321], ["O", 0.2599, 0.9588, 0.3002], ["Zn", 0.6323, 0.4813, 0.937], ["N", 0.7862, 0.7979, 0.5721], ["O", 0.568, 0.7351, 0.4707], ["O", 0.1654, 0.8078, 0.1446], ["O", 0.6223, 0.4019, 0.7518], ["O", 0.4386, 0.1388, 0.3891], ["Zn", 0.8002, 0.8745, 0.4432], ["N", 0.5532, 0.9394, 0.2117], ["O", 0.269, 0.088, 0.625], ["Al", 0.8566, 0.735, 0.0776], ["O", 0.7782, 0.895, 0.2952], ["Al", 0.4371, 0.8014, 0.4812], ["Zn", 0.4687, 0.8139, 0.1642], ["O", 0.6755, 0.0449, 0.9987], ["O", 0.0123, 0.5271, 0.3068], ["Zn", 0.4602, 0.6556, 0.9362], ["Zn", 0.5817, 0.274, 0.6938], ["O", 0.9514, 0.8461, 0.0712], ["O", 0.2367, 0.3889, 0.7523], ["Zn", 0.5471, 0.0419, 0.0952]]}, "structure_after_r2scan": {"lattice_angstrom": [[12.358, 0.158, 0.258], [0.158, 12.459, -0.158], [0.258, -0.158, 12.318]], "sites_fractional": [["O", 0.4246, 0.4522, 0.1277], ["N", 0.6871, 0.5754, 0.6179], ["O", 0.2671, 0.5101, 0.328], ["Zn", 0.8645, 0.5415, 0.2346], ["O", 0.397, 0.7662, 0.8286], ["N", 0.4466, 0.5272, 0.6484], ["Zn", 0.5684, 0.2058, 0.451], ["Zn", 0.5645, 0.0416, 0.6766], ["O", 0.1283, 0.503, 0.5798], ["O", 0.0291, 0.9428, 0.2912], ["Zn", 0.1049, 0.8432, 0.5037], ["O", 0.0344, 0.7762, 0.6129], ["Zn", 0.1124, 0.124, 0.6034], ["Al", 0.3149, 0.4791, 0.0424], ["Al", 0.1533, 0.8674, 0.2752], ["O", 0.2589, 0.3569, 0.0102], ["O", 0.8101, 0.2134, 0.5886], ["Al", 0.1644, 0.0973, 0.9545], ["O", 0.1017, 0.9794, 0.9805], ["Zn", 0.6654, 0.7243, 0.8283], ["Zn", 0.0001, 0.4792, 0.4555], ["Zn", 0.7731, 0.0867, 0.7759], ["Zn", 0.1187, 0.3665, 0.6488], ["O", 0.2177, 0.9139, 0.7724], ["Zn", 0.2457, 0.532, 0.819], ["Zn", 0.2539, 0.6631, 0.3599], ["Al", 0.669, 0.8444, 0.2144], ["N", 0.8903, 0.095, 0.8707], ["Al", 0.3971, 0.4689, 0.2745], ["N", 0.0911, 0.2268, 0.947], ["Zn", 0.2472, 0.0823, 0.2181], ["Al", 0.5305, 0.6651, 0.3459], ["O", 0.5975, 0.7269, 0.2414], ["O", 0.7374, 0.8169, 0.0869], ["Zn", 0.3531, 0.4088, 0.6406], ["N", 0.7839, 0.8306, 0.8258], ["Al", 0.654, 0.7168, 0.5836], ["O", 0.3797, 0.783, 0.6117], ["Zn", 0.2228, 0.4301, 0.462], ["O", 0.4145, 0.9919, 0.0079], ["Zn", 0.3789, 0.8565, 0.9603], ["N", 0.5987, 0.8023, 0.6981], ["N", 0.7163, 0.015, 0.6486], ["Zn", 0.823, 0.1208, 0.0161], ["Zn", 0.9099, 0.8759, 0.226], ["N", 0.5089, 0.5224, 0.3474], ["O", 0.8802, 0.4075, 0.5412], ["O", 0.7472, 0.5072, 0.3409], ["O", 0.0945, 0.3516, 0.4336], ["Zn", 0.5095, 0.4742, 0.505], ["N", 0.6775, 0.3461, 0.9843], ["O", 0.8832, 0.6649, 0.9616], ["N", 0.4782, 0.1968, 0.0614], ["Zn", 0.1307, 0.4765, 0.2137], ["O", 0.9993, 0.1639, 0.3493], ["Al", 0.0045, 0.0374, 0.3995], ["Zn", 0.2756, 0.0002, 0.4595], ["O", 0.8863, 0.0059, 0.4737], ["N", 0.6113, 0.3526, 0.4527], ["Zn", 0.0025, 0.6807, 0.3394], ["Al", 0.3507, 0.2482, 0.3761], ["Al", 0.6302, 0.4314, 0.3279], ["N", 0.3339, 0.3251, 0.5078], ["Al", 0.3009, 0.0228, 0.7515], ["Al", 0.1587, 0.2769, 0.0671], ["Zn", 0.8222, 0.5211, 0.7017], ["Zn", 0.7421, 0.3266, 0.8394], ["Zn", 0.3545, 0.651, 0.6816], ["O", 0.1821, 0.7577, 0.954], ["N", 0.9183, 0.6378, 0.7203], ["N", 0.0926, 0.3219, 0.1933], ["Al", 0.1657, 0.7936, 0.8149], ["O", 0.4374, 0.9764, 0.7322], ["Al", 0.7301, 0.8749, 0.6906], ["N", 0.3887, 0.7373, 0.0642], ["O", 0.0207, 0.8186, 0.8489], ["O", 0.2388, 0.1425, 0.0794], ["Al", 0.5796, 0.5298, 0.7181], ["Al", 0.3705, 0.1237, 0.9926], ["O", 0.3476, 0.543, 0.9236], ["Al", 0.4893, 0.3174, 0.1476], ["Al", 0.0987, 0.2579, 0.3282], ["N", 0.5891, 0.5979, 0.8588], ["N", 0.0362, 0.2404, 0.6737], ["O", 0.859, 0.3745, 0.7551], ["O", 0.7044, 0.1188, 0.4144], ["O", 0.9193, 0.6272, 0.4762], ["N", 0.8148, 0.2057, 0.1493], ["O", 0.6191, 0.352, 0.2044], ["Zn", 0.0713, 0.6212, 0.6708], ["Zn", 0.7327, 0.9079, 0.9568], ["O", 0.2196, 0.5708, 0.113], ["Zn", 0.4825, 0.9975, 0.3349], ["O", 0.1129, 0.0074, 0.4917], ["O", 0.4072, 0.3248, 0.2734], ["Al", 0.7395, 0.3369, 0.115], ["Al", 0.457, 0.8358, 0.7214], ["O", 0.6506, 0.1873, 0.8078], ["N", 0.1349, 0.7599, 0.3716], ["Zn", 0.9431, 0.2986, 0.1643], ["Zn", 0.7702, 0.1468, 0.2806], ["Zn", 0.9692, 0.9637, 0.8722], ["Zn", 0.3625, 0.1912, 0.5812], ["Al", 0.0864, 0.8494, 0.0269], ["N", 0.2898, 0.1242, 0.8659], ["O", 0.2299, 0.1918, 0.3329], ["Al", 0.2458, 0.7057, 0.0722], ["Al", 0.9029, 0.7302, 0.8402], ["O", 0.2018, 0.6641, 0.7487], ["Zn", 0.6006, 0.2046, 0.9571], ["Al", 0.9062, 0.3025, 0.6369], ["Zn", 0.2288, 0.2761, 0.8581], ["Al", 0.7795, 0.0871, 0.5326], ["Zn", 0.7783, 0.5502, 0.4848], ["O", 0.4187, 0.9373, 0.4641], ["O", 0.5127, 0.1735, 0.6094], ["O", 0.8453, 0.4224, 0.1395], ["Zn", 0.7471, 0.3361, 0.5073], ["O", 0.3949, 0.7248, 0.3693], ["Al", 0.9087, 0.7155, 0.5931], ["O", 0.892, 0.6976, 0.2125], ["Zn", 0.9943, 0.2084, 0.8314], ["O", 0.2576, 0.9589, 0.298], ["Zn", 0.6293, 0.4801, 0.9391], ["N", 0.7843, 0.7927, 0.569], ["O", 0.5676, 0.7329, 0.4711], ["O", 0.162, 0.8098, 0.1441], ["O", 0.6181, 0.3991, 0.7524], ["O", 0.4393, 0.1393, 0.3942], ["Zn", 0.7974, 0.8732, 0.444], ["N", 0.5493, 0.9375, 0.2086], ["O", 0.2661, 0.0821, 0.6227], ["Al", 0.8614, 0.7383, 0.0784], ["O", 0.7711, 0.8948, 0.2983], ["Al", 0.4357, 0.8015, 0.4832], ["Zn", 0.4661, 0.8134, 0.166], ["O", 0.6802, 0.0475, 0.0015], ["O", 0.011, 0.5297, 0.3011], ["Zn", 0.459, 0.6555, 0.9368], ["Zn", 0.5773, 0.2708, 0.6987], ["O", 0.9508, 0.8507, 0.0732], ["O", 0.2361, 0.3899, 0.7549], ["Zn", 0.5447, 0.0422, 0.0965]]}, "run_times": ["r²SCAN and HSE06 on the channel's crystal in our DFT code (8 atoms): 8 s on 16 vCPUs (Intel Xeon).", "melt, quench and vibrations of the glass with PET-MAD, 6 runs (143 atoms): 1,953 to 4,898 s each on 4 vCPUs (AMD EPYC, Intel Xeon).", "r²SCAN relaxation of the glass in our DFT code, 6 runs (143 atoms): 219 to 388 s each on 16 vCPUs (AMD EPYC, Intel Xeon).", "levels of the glass in our DFT code, once with HSE06 and twice with dielectric-dependent PBE0, 6 runs (143 atoms): 472 to 660 s each on 16 vCPUs (AMD EPYC).", "melt and quench of the insulator on the channel with PET-MAD, 10 runs (311 atoms): 677 to 2,107 s each on 16 vCPUs (AMD EPYC, Intel Xeon).", "r²SCAN relaxation of the stack in our DFT code, 10 runs (407 atoms): 187 to 512 s each on 16 vCPUs (AMD EPYC)."]}